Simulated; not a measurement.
{"formula": "Zr3Rh2IrZn3", "space_group": "P-62m", "property": "orbital make-up of the electronic states", "method": {"name": "r²SCAN, with Löwdin's projections of the states", "program": "our DFT code", "known_error": "In our tests on 61 crystals, our DFT code and VASP agreed within 0.05 eV on a centre and 1 point on a share nine times in ten, but another choice of orbitals often changes a share by 10 to 60% of itself, and typically moves a centre by 0.1 eV, or by 0.3 for an early metal's d and 0.7 for a metal's p."}, "notes": ["Our DFT code projects the states on free atoms' orbitals, made orthogonal by Löwdin's method, and our own script averages over energy, so counts and shares are approximate.", "A shell's centre is the mean energy of the middle 80% of its filled states, over all its element's atoms, and its marks are the means around their 10% and 90% points. Its count includes its share of the bonds, so a formally empty shell has one too.", "In our tests against measurement (in arXiv:1505.05245 and arXiv:2007.11150), r²SCAN put the d states of Zn and Cd 1.6 to 3.2 eV too high.", "Energies are from the Fermi level, and states are counted down to −12 eV, or −17 for Zr 4d and Zn 3d. A shell may have gaps between its marks, so its centre is a mean and needn't be a level. Weight in a distant band can pull a mark far out, and the centre too.", "Densities of states are of both spins, and are converged to about 5%, except beside narrow peaks and in dips. Those at the Fermi level are averaged over about 0.1 eV, so beside a steep edge they take in its tail.", "The rest of the states lies in shells that aren't named, such as most elements' outer s, or in no orbital, as between the atoms. Most metals' empty p shells aren't projected on, so their neighbours' counts and shares take in part of that weight.", "These states are calculated without spin–orbit coupling, which would split Ir 5d."], "values": {"filled_shells": {"Zr 4d": {"electrons_per_atom": 3.1, "centre_eV": -2.45, "lower_mark_eV": -5.2, "upper_mark_eV": -0.3}, "Rh 4d": {"electrons_per_atom": 8.4, "centre_eV": -2.94, "lower_mark_eV": -4.2, "upper_mark_eV": -1.6}, "Ir 5d": {"electrons_per_atom": 8.4, "centre_eV": -2.69, "lower_mark_eV": -5.1, "upper_mark_eV": -1.3}, "Zn 3d": {"electrons_per_atom": 9.9, "centre_eV": -7.24, "lower_mark_eV": -7.4, "upper_mark_eV": -6.9}}, "states_at_the_fermi_level_per_eV_per_atom": 0.69, "mean_states_per_eV_per_atom_in_ranges_from_the_fermi_level": {"−1.5 to 0 eV": 0.58, "−0.3 to 0 eV": 0.75, "0 to 0.3 eV": 0.7, "0 to 1.5 eV": 0.59}, "shares_at_the_fermi_level_percent": {"Zr 4d": 52, "Rh 4d": 10, "Ir 5d": 10, "Zn 3d": 1, "the rest": 27}, "states_at_the_fermi_level_per_eV_per_atom_of_its_element": {"Zr 4d": 1.09, "Rh 4d": 0.32, "Ir 5d": 0.6, "Zn 3d": 0.014}}, "structure": {"cell": {"a": 7.1, "c": 3.474}, "sites": [["Zr", "3f", 0.3974, 0, 0], ["Rh", "2d", "1/3", "2/3", 0.5], ["Ir", "1a", 0, 0, 0], ["Zn", "3g", 0.7336, 0, 0.5]], "relaxed_in": "r²SCAN", "starting_structure": "a calculated one from the Open Quantum Materials Database"}, "ground_state": {"method": "r²SCAN", "program": "our DFT code", "energy_above_hull_meV_per_atom": 97, "magnetic_order": "none"}, "notes_on_the_results": {"notes": ["Within 1.5 eV of the Fermi level the density of states, per eV and atom and averaged over about 0.1 eV, is highest (0.86) at −1.40 eV. Within 1.5 eV of the Fermi level it is lowest (0.27) at −0.95 eV."]}, "run_times": {"this_property": ["Our DFT code, r²SCAN single point with density of states (9 atoms, 360 k-points, 2,299-point k-mesh for the density of states): 16 s on 16 vCPUs (AMD EPYC)."]}}